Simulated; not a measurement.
{"formula": "CuTe2", "space_group": "Pnnm", "property": "orbital make-up of the electronic states", "method": {"name": "r²SCAN+rVV10, with Löwdin's projections of the states", "program": "our DFT code", "known_error": "In our tests on 61 crystals, our DFT code and VASP agreed within 0.05 eV on a centre and 1 point on a share nine times in ten, but another choice of orbitals often changes a share by 10 to 60% of itself, and typically moves a centre by 0.1 eV, or by 0.3 for an early metal's d and 0.7 for a metal's p."}, "notes": ["Our DFT code projects the states on free atoms' orbitals, made orthogonal by Löwdin's method, and our own script averages over energy, so counts and shares are approximate.", "A shell's centre is the mean energy of the middle 80% of its filled states, over all its element's atoms, and its marks are the means around their 10% and 90% points. Its count includes its share of the bonds, so a formally empty shell has one too.", "Energies are from the Fermi level, and states are counted down to −12 eV, or −17 for Te 5s and Te 5p. A shell may have gaps between its marks, so its centre is a mean and needn't be a level. Weight in a distant band can pull a mark far out, and the centre too.", "Densities of states are of both spins, and are converged to about 5%, except beside narrow peaks and in dips. Those at the Fermi level are averaged over about 0.1 eV, so beside a steep edge they take in its tail.", "The rest of the states lies in shells that aren't named, such as most elements' outer s, or in no orbital, as between the atoms. Most metals' empty p shells aren't projected on, so their neighbours' counts and shares take in part of that weight.", "These states are calculated without spin–orbit coupling, which would split Te 5p."], "caution": "The crystal's structure or ground state is in some doubt; see the notes after the results.", "values": {"filled_shells": {"Cu 3d": {"electrons_per_atom": 9.7, "centre_eV": -3.02, "lower_mark_eV": -4.0, "upper_mark_eV": -1.8}, "Te 5s": {"electrons_per_atom": 1.9, "centre_eV": -11.7, "lower_mark_eV": -13.3, "upper_mark_eV": -7.0}, "Te 5p": {"electrons_per_atom": 4.3, "centre_eV": -3.45, "lower_mark_eV": -6.2, "upper_mark_eV": -0.7}}, "states_at_the_fermi_level_per_eV_per_atom": 0.5, "mean_states_per_eV_per_atom_in_ranges_from_the_fermi_level": {"−1.5 to 0 eV": 0.6, "−0.3 to 0 eV": 0.57, "0 to 0.3 eV": 0.47, "0 to 1.5 eV": 0.37}, "shares_at_the_fermi_level_percent": {"Te 5p": 74, "Cu 3d": 20, "Te 5s": 2, "the rest": 5}, "states_at_the_fermi_level_per_eV_per_atom_of_its_element": {"Cu 3d": 0.29, "Te 5s": 0.012, "Te 5p": 0.56}}, "structure": {"cell": {"a": 5.515, "b": 6.674, "c": 4.004}, "sites": [["Cu", "2a", 0, 0, 0], ["Te", "4g", 0.1977, 0.3734, 0]], "relaxed_in": "r²SCAN+rVV10", "starting_structure": "a calculated one from the Alexandria database"}, "ground_state": {"method": "r²SCAN+rVV10", "program": "our DFT code", "energy_above_hull_meV_per_atom": 24, "magnetic_order": "none"}, "notes_on_the_results": {"notes": ["Within 1.5 eV of the Fermi level the density of states, per eV and atom and averaged over about 0.1 eV, is highest (0.76) at the upper end of that range. Within 1.5 eV of the Fermi level it is lowest (0.14) at +0.90 eV.", "The remaining notes are on the crystal's structure and ground state.", "Another structure of this formula, one built by analogy with a form of AuTe₂, in space group P2/c, lies 8 meV per atom below the crystal."]}, "run_times": {"this_property": ["Our DFT code, r²SCAN+rVV10 single point with density of states (6 atoms, 378 k-points, 1,920-point k-mesh for the density of states): 23 s on 16 vCPUs (Intel Xeon)."]}}